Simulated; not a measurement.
{"formula": "C14H19N3O3", "space_group": "P2_1", "property": "orbital make-up of the electronic states", "method": {"name": "r²SCAN+rVV10, with Löwdin's projections of the states", "program": "our DFT code", "known_error": "In our tests on 61 crystals, our DFT code and VASP agreed within 0.05 eV on a centre and 1 point on a share nine times in ten, but another choice of orbitals often changes a share by 10 to 60% of itself, and typically moves a centre by 0.1 eV, or by 0.3 for an early metal's d and 0.7 for a metal's p."}, "notes": ["Our DFT code projects the states on free atoms' orbitals, made orthogonal by Löwdin's method, and our own script averages over energy, so counts and shares are approximate.", "A shell's centre is the mean energy of the middle 80% of its filled states, over all its element's atoms, and its marks are the means around their 10% and 90% points. Its count includes its share of the bonds, so a formally empty shell has one too.", "What a shell has below the lowest energy that is counted, as in the 2s bands of N, O and F, is left out, so its count can be short.", "Energies are from the valence-band top, and states are counted down to −12 eV. A shell may have gaps between its marks, so its centre is a mean and needn't be a level. Weight in a distant band can pull a mark far out, and the centre too.", "The shares of the highest filled and the lowest empty state are means over any states that are degenerate with them. Those within 0.3 eV can differ, since a flatter band nearby can outweigh that state.", "The rest of the states lies in shells that aren't named, such as most elements' outer s, or in no orbital, as between the atoms.", "The remaining notes are on the crystal's structure and ground state.", "In a crystal of molecules, the gap in r²SCAN+rVV10 was typically 35 to 45% narrower than by G₀W₀ in our tests."], "structure": {"cell": {"a": 4.761, "b": 17.582, "c": 8.43, "beta": 91.9}, "sites": [["C", "2a", 0.0122, -0.0134, 0.4381], ["C", "2a", 0.0249, 0.0974, 0.2708], ["C", "2a", 0.1298, 0.0564, 0.4008], ["C", "2a", 0.1569, 0.3264, -0.0024], ["C", "2a", 0.1718, 0.6802, 0.3307], ["C", "2a", 0.2, 0.5701, 0.8233], ["C", "2a", 0.2107, 0.4585, 0.6554], ["C", "2a", 0.228, 0.3276, 0.2903], ["C", "2a", 0.2321, 0.5835, 0.1265], ["C", "2a", 0.295, 0.3689, 0.1372], ["C", "2a", 0.3175, 0.5, 0.784], ["C", "2a", 0.3129, 0.7321, 0.4499], ["C", "2a", 0.3116, 0.6155, 0.9628], ["C", "2a", 0.3662, 0.5057, 0.1502], ["H", "2a", 0.0012, 0.3266, 0.3056], ["H", "2a", 0.0046, 0.5799, 0.1349], ["H", "2a", 0.0197, 0.9558, 0.8703], ["H", "2a", 0.0942, 0.955, 0.54], ["H", "2a", 0.1178, 0.1518, 0.2415], ["H", "2a", 0.2373, 0.7176, 0.567], ["H", "2a", 0.2466, 0.2576, 0.8136], ["H", "2a", 0.2317, 0.6738, 0.9563], ["H", "2a", 0.2474, 0.7904, 0.4233], ["H", "2a", 0.305, 0.404, 0.6286], ["H", "2a", 0.3044, 0.0785, 0.4725], ["H", "2a", 0.3045, 0.2691, 0.2872], ["H", "2a", 0.3291, 0.3566, 0.3912], ["H", "2a", 0.4977, 0.4783, 0.8522], ["H", "2a", 0.4494, 0.1366, 0.7302], ["H", "2a", 0.4585, 0.1183, 0.0377], ["H", "2a", 0.459, 0.2278, 0.5496], ["H", "2a", 0.4579, 0.7972, 0.0835], ["H", "2a", 0.5215, 0.3716, 0.1231], ["O", "2a", 0.0878, 0.1815, 0.691], ["O", "2a", 0.1026, 0.8236, 1.0165], ["O", "2a", 0.3762, 0.0004, 0.8282], ["N", "2a", 0.1917, 0.4464, 0.138], ["N", "2a", 0.3303, 0.2916, 0.9008], ["N", "2a", 0.3384, 0.6336, 0.251]], "relaxed_in": "r²SCAN+rVV10", "starting_structure": "a measured one from the Crystallography Open Database"}, "values": {"filled_shells": {"C 2p": {"electrons_per_atom": 2.7, "centre_eV": -4.77, "lower_mark_eV": -8.8, "upper_mark_eV": -1.2}, "H 1s": {"electrons_per_atom": 0.7, "centre_eV": -5.62, "lower_mark_eV": -10.0, "upper_mark_eV": -2.9}, "O 2p": {"electrons_per_atom": 4.7, "centre_eV": -2.93, "lower_mark_eV": -6.8, "upper_mark_eV": -0.6}, "N 2p": {"electrons_per_atom": 3.9, "centre_eV": -5.42, "lower_mark_eV": -9.9, "upper_mark_eV": -0.9}}, "shares_within_0.3_eV_of_the_valence_band_top_percent": {"C 2p": 80, "O 2p": 9, "N 2p": 9, "H 1s": 1, "the rest": 1}, "shares_within_0.3_eV_of_the_conduction_band_bottom_percent": {"C 2p": 80, "O 2p": 4, "H 1s": 4, "N 2p": 3, "the rest": 9}, "shares_of_the_highest_filled_state_percent": {"C 2p": 87, "N 2p": 6, "O 2p": 5, "H 1s": 1, "the rest": 1}, "shares_of_the_lowest_empty_state_percent": {"C 2p": 87, "H 1s": 3, "O 2p": 1, "the rest": 9}}, "ground_state": {"method": "r²SCAN+rVV10", "program": "our DFT code", "energy_above_hull_meV_per_atom": 123, "magnetic_order": "none"}, "notes_on_the_results": {"notes": ["The remaining notes are on the crystal's structure and ground state.", "Its volume ends 7% smaller than in the measured structure from which it began. The calculation leaves out thermal and zero-point expansion."]}, "run_times": {"this_property": ["Our DFT code, r²SCAN+rVV10 single point with density of states (78 atoms, 54 k-points, 336-point k-mesh for the density of states): 8.6 min on 16 vCPUs (Intel Xeon)."]}}